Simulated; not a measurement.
{"formula": "CaCl2", "space_group": "Pbcn", "property": "refractive index and optical absorption", "method": {"name": "r²SCAN+rVV10 by independent particles, moved to HSE06's gap, without excitons, local fields, phonons or spin–orbit coupling", "program": "dft", "known_error": "In our tests on 54 crystals with direct gaps over 1.2 eV, it missed the refractive index measured below the gap by 3% on average, while Abbe numbers were about a quarter too high, and absorption near the edge was often only half the measured."}, "notes": ["The onsets rest on HSE06's gap, which is too narrow in such halides, and leave out excitons, which lower a real edge and so take back part of that error. In our tests on five, that gap lay from 1.5 eV under the measured edge of absorption to 0.3 above it.", "Coordinates of k are in the reciprocal axes of the conventional cell.", "The remaining notes are on the crystal's structure and ground state.", "A real form can lie above another if it is made at high pressure or temperature. DFT can also misrank two forms, as r²SCAN puts rutile above anatase, and hcp Co above bcc.", "The gap of a halide in r²SCAN+rVV10 is typically 25 to 35% too narrow, by our tests."], "caution": "The crystal's structure or ground state is in some doubt; see the notes after the results.", "structure": {"cell": {"a": 6.232, "b": 7.613, "c": 6.883}, "sites": [["Ca", "4c", 0, 0.1523, 0.25], ["Cl", "8d", 0.2408, 0.107, 0.5772]], "relaxed_in": "r²SCAN+rVV10", "starting_structure": "a calculated one from the Materials Project"}, "values": {"refractive_index_at_long_wavelengths": 1.67, "electronic_permittivity": 2.79, "refractive_index_at_589_nm": 1.69, "refractive_index_at_589_nm_by_polarisation": {"along a": 1.68, "along b": 1.69, "along c": 1.7}, "birefringence_at_long_wavelengths": 0.013, "birefringence_at_589_nm": 0.014, "abbe_number": 48, "onset_of_direct_absorption_at_1_per_μm_eV": 7.38, "onset_above_band_gap_eV": 0.21, "onset_of_direct_absorption_at_10_per_μm_eV": 7.66, "direct_absorption_at_589_nm_per_μm": 0, "efficiency_of_an_ideal_solar_cell_0.5_μm_thick_by_direct_absorption_percent": 0.0}, "measured": ["Measured on CaCl2 (phase not stated): refractive index 1.52 (orthorhombic).", "Measured on CaCl2 (hydrophilite, Pnnm): refractive index 1.605 (at 589 nm).", "Measured on CaCl2 (Pnnm): refractive index 1.52 (at 589 nm, 298 K)."], "ground_state": {"method": "r²SCAN+rVV10", "program": "dft", "energy_above_hull_meV_per_atom": 8, "magnetic_order": "none"}, "notes_on_the_results": {"notes": ["Every transition is moved up by 0.92 eV, which makes the least direct gap 7.17 eV, as in HSE06. That is also its band gap.", "The transition across r²SCAN+rVV10's least direct gap, at a point near k = (0, 0, 0.39), is forbidden or nearly so: its Kane energy 2|p|²/m is under 0.01 eV. The first transition at that point whose mean Kane energy is 1 eV or more lies 0.67 eV higher.", "Some polarisation reaches 1 per μm at 7.35 eV, and at 7.44 eV all of them do, a spread of 0.10 eV. By axis, it is first reached at 7.35 eV along a, 7.44 eV along b and 7.42 eV along c.", "Up to 14 eV, the mean ε₂, smoothed by 0.1 eV, has peaks of 5.0 at 8.6 eV and 4.6 at 10.4 eV.", "The remaining notes are on the crystal's structure and ground state.", "The crystal lies 8 meV per atom above another structure of this formula, one built by analogy in space group Pbca."]}, "run_times": {"this_property": ["HSE06 single point with band energies (12 atoms, 3×3×3 k-mesh, bands at 10 k-points): 17 s on 16 vCPUs (AMD EPYC).", "r²SCAN+rVV10 single point with independent-particle optics (12 atoms, 54 k-points, 132 bands, k·p interpolation between the k-points): 38 s on 4 vCPUs (AMD EPYC).", "r²SCAN+rVV10 single point with independent-particle optics (12 atoms, 54 k-points, 1 k-point for the optics, 57 empty bands): 28 s on 4 vCPUs (AMD EPYC).", "Together these used 8.9 vCPU-minutes."]}}